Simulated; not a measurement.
{"formula": "Cr3C", "space_group": "Cmcm", "property": "electric field gradients and quadrupole couplings", "method": {"name": "r²SCAN", "program": "dft", "known_error": "In our tests on 74 crystals, none a known magnet or with a U, 83 quadrupole couplings lay typically 10% from the measured ones, but small ones can be far off, and in four salts with nearly degenerate d orbitals Fe's Mössbauer splittings were mostly 1.6 to 3 times too large."}, "notes": ["The gradients are for atoms at rest. Vzz is the tensor's principal value of largest size. A coupling is the size of eQVzz/h, for the isotope's tabulated quadrupole moment Q (Stone, IAEA, INDC(NDS)-0833, 2021). A site's number counts its element's sites in the structure's order.", "The gradients are those of the magnetic state, whose order, uneven filling of the orbitals or slight distortion can give a site a gradient or an asymmetry that the structure's symmetry forbids. Where it makes a site's atoms differ, the largest is given. An NQR line leaves out the hyperfine field of that order, which would split it.", "The remaining notes are on the crystal's structure and ground state.", "r²SCAN puts the magnetic metals Cr, Fe and Co too low in energy beside many of their compounds, so one that has been made can seem unstable, most of all where that element is among its competing phases.", "r²SCAN can give a metal moments that are too large, or that the real one lacks, and can choose the wrong order."], "caution": "Some of these results are doubtful; see the notes after them.", "structure": {"cell": {"a": 2.826, "b": 8.743, "c": 6.569}, "sites": [["Cr", "4c", 0, 0.0708, 0.25], ["Cr", "8f", 0, 0.3514, 0.0627], ["C", "4c", 0, 0.7472, 0.25]], "relaxed_in": "r²SCAN", "starting_structure": "a calculated one from the Alexandria database"}, "values": {"sites": {"Cr1": {"Vzz_1e21_V_per_m2": -1.26, "asymmetry": 0.2, "Vzz_axis": "along b", "isotope": "53Cr", "quadrupole_coupling_size_MHz": 4.56, "highest_NQR_line_MHz": 2.29}, "Cr2": {"Vzz_1e21_V_per_m2": -1.87, "asymmetry": 0.38, "Vzz_axis": "at 46° to its shortest bond (to C)", "isotope": "53Cr", "quadrupole_coupling_size_MHz": 6.8, "highest_NQR_line_MHz": 3.48}, "C": {"Vzz_1e21_V_per_m2": -0.54, "asymmetry": 0.03}}}, "ground_state": {"method": "r²SCAN", "program": "dft", "energy_above_hull_meV_per_atom": 116, "magnetic_order": "antiferromagnetic"}, "notes_on_the_results": {"notes": ["By Löwdin's projections, Cr1's d orbitals hold 5.06 electrons, and dxy + dx²−y² − (dxz + dyz)/2 − dz² is −0.03, with z along the axis of Vzz; Cr2's d orbitals hold 5.11 electrons, and dxy + dx²−y² − (dxz + dyz)/2 − dz² is 0.00, with z along the axis of Vzz. These counts move charge from anions to cations, so they compare only between sites with like neighbours, and to about 0.03 electron. A positive imbalance makes Vzz more positive, but uneven p orbitals, which aren't counted, often outweigh it.", "At C, a coarser mesh of k-points may change the gradient by up to a quarter, or by 0.04 × 10²¹ V/m² where it is small."]}, "run_times": {"this_property": ["r²SCAN single point with electric field gradients, 2 runs (16 atoms, spin-polarised): 32 s (600 k-points) and 50 s (1,120 k-points) on 16 vCPUs (AMD EPYC).", "r²SCAN single point (16 atoms, 600 k-points, spin-polarised): 39 s on 16 vCPUs (AMD EPYC).", "Together these used 32 vCPU-minutes."]}}